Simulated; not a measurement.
{"material": "amorphous Ta₀.₆Ti₀.₄O₁.₆₇N₀.₄₂ on GaN", "family": "amorphous insulators on GaN and silicon carbide", "design": {"channel": "GaN", "host": "Ta", "guest": "Ti", "share": 0.4, "nitrogen": 0.2}, "what": "one cell of amorphous Ta₀.₆Ti₀.₄O₁.₆₇N₀.₄₂", "formula": "Ta20Ti13N14O55", "method": "Quenched from the melt with the learned potential PET-MAD, which also gave the vibrations, and relaxed with its cell in r²SCAN (our DFT code). The gap with vibrations is from one snapshot, so its difference from the gap at rest is noisy. A gap is at Γ. It passes over one filled level for every 20 anions, and up to as many empty ones that are spread over fewer than ten atoms. The optical permittivity is from r²SCAN in VASP.", "check_against_measurements": {"summary": "Barriers for holes were compared with 18 photoemission values from three groups, mostly of simple oxides on GaN. A change of insulator within one group's values was 0.63 eV off, against 1.03 eV for predicting no change, but among the metal oxides alone it was hardly better than predicting no change. Barriers for electrons failed the same check (1.6 eV off, no better than no change), and oxynitrides, the interface's own dipole and the other properties are unchecked.", "properties": {"barrier for holes": {"bar": "missed, with an error in a change of 0.63 eV, where 0.5 was allowed and predicting no change gives 1.03", "least_change_taken_as_resolved": "0.65 eV"}}, "failed": {"barrier for electrons": "an error in a change of 1.63 eV, against a bar of 0.50 and 1.60 for predicting no change"}}, "known_limit": "Against 12 measured cases on GaN and SiC, ten of this method's conduction edges were within about 0.8 eV, as often high as low. MgO's was about 3 eV too low, and that of an oxide of Al and Ti 1.5 eV too high. So a change in the barrier for electrons between insulators was no better than predicting none.", "caveats": ["By our own rule, a cell is partly crystallised if its cations' strongest Bragg peak is over half a perfect crystal's. Glassy ones have 0.15 to 0.4 of it, and some lie between.", "The hybrid's gaps of these glasses can miss those of real films by about 2 eV either way. Silica's is 9.9 eV against a measured 8.9 (Afanas'ev and Stesmans, 2000), and MgO's barriers on GaN are 2.3 eV for holes and 0.1 for electrons, against a measured 1.2 and 2.8 (Supardan and colleagues, 2019)."], "quench_ps": 14.1, "partly_crystallised": false, "density_g_cm3": 6.211, "optical_permittivity_zz": 5.078, "gap_ev": {"r2scan": 2.679, "hse06": 3.582, "dielectric_dependent_pbe0": 3.909, "dielectric_dependent_pbe0_with_vibrations": 3.932}, "cations": {"Ta": {"anions_around": 5.65, "median_bond_angstrom": 1.986}, "Ti": {"anions_around": 5.0, "median_bond_angstrom": 1.937}}, "largest_force_left_ev_angstrom": 0.138, "structure_from_learned_potential": {"lattice_angstrom": [[11.252, 0.0, 0.0], [0.0, 11.252, 0.0], [0.0, 0.0, 11.252]], "sites_fractional": [["Ta", 0.3064, 0.9922, 0.7937], ["Ta", 0.0251, 0.5672, 0.5898], ["O", 0.4084, 0.3825, 0.4371], ["O", 0.5622, 0.4017, 0.2813], ["Ti", 0.7409, 0.0937, 0.8708], ["O", 0.3743, 0.4944, 0.13], ["O", 0.4289, 0.903, 0.724], ["Ti", 0.2496, 0.0294, 0.4611], ["O", 0.4728, 0.2915, 0.0856], ["O", 0.7708, 0.3767, 0.445], ["Ta", 0.263, 0.0775, 0.1627], ["N", 0.8641, 0.2346, 0.9242], ["O", 0.2647, 0.6023, 0.3254], ["Ti", 0.5029, 0.1148, 0.9993], ["Ti", 0.0834, 0.3103, 0.2087], ["Ta", 0.9093, 0.3729, 0.8279], ["O", 0.5429, 0.7491, 0.8724], ["O", 0.5888, 0.9903, 0.9267], ["O", 0.2511, 0.8602, 0.8809], ["N", 0.0142, 0.7805, 0.9637], ["Ta", 0.5983, 0.3478, 0.4406], ["O", 0.7499, 0.6142, 0.2293], ["O", 0.1873, 0.0771, 0.3079], ["O", 0.9415, 0.4196, 0.6474], ["N", 0.445, 0.0439, 0.139], ["O", 0.2353, 0.2058, 0.5001], ["O", 0.3802, 0.1993, 0.2709], ["N", 0.6137, 0.721, 0.6414], ["Ta", 0.9244, 0.3039, 0.5051], ["O", 0.5991, 0.1909, 0.3824], ["Ti", 0.4704, 0.4223, 0.9935], ["Ti", 0.7776, 0.5617, 0.3856], ["N", 0.2264, 0.0231, 0.6462], ["Ta", 0.276, 0.3508, 0.5491], ["Ti", 0.7546, 0.5447, 0.0579], ["O", 0.8052, 0.9211, 0.5456], ["O", 0.1267, 0.691, 0.5368], ["O", 0.0148, 0.3041, 0.3721], ["N", 0.2717, 0.3503, 0.7233], ["Ti", 0.7925, 0.2522, 0.0837], ["Ti", 0.612, 0.291, 0.7467], ["O", 0.9915, 0.0125, 0.0061], ["O", 0.9306, 0.5442, 0.4419], ["O", 0.1492, 0.707, 0.1692], ["Ta", 0.2634, 0.7141, 0.4459], ["O", 0.7638, 0.6995, 0.9962], ["N", 0.1785, 0.204, 0.0795], ["O", 0.0723, 0.3258, 0.8764], ["O", 0.5515, 0.3171, 0.6003], ["O", 0.8387, 0.162, 0.4787], ["Ta", 0.0571, 0.0571, 0.6871], ["O", 0.9467, 0.0053, 0.2966], ["Ta", 0.2038, 0.5457, 0.1644], ["Ti", 0.5571, 0.6747, 0.4776], ["O", 0.2323, 0.8679, 0.4068], ["O", 0.5245, 0.7282, 0.3296], ["Ta", 0.678, 0.7884, 0.2703], ["O", 0.5138, 0.3674, 0.8494], ["N", 0.3673, 0.6018, 0.7759], ["Ta", 0.1674, 0.7831, 0.0169], ["O", 0.6187, 0.5261, 0.4638], ["O", 0.605, 0.5151, 0.0217], ["O", 0.785, 0.3987, 0.1384], ["O", 0.6541, 0.2005, 0.9729], ["O", 0.7907, 0.9494, 0.9786], ["O", 0.1396, 0.1108, 0.8396], ["O", 0.0376, 0.009, 0.519], ["Ta", 0.4603, 0.7358, 0.7178], ["Ti", 0.029, 0.1788, 0.9864], ["Ta", 0.2418, 0.5153, 0.8289], ["O", 0.6575, 0.1321, 0.7431], ["O", 0.59, 0.8067, 0.1187], ["N", 0.4078, 0.0194, 0.4265], ["O", 0.2322, 0.3844, 0.2685], ["O", 0.2181, 0.6101, 0.9829], ["N", 0.737, 0.7176, 0.4372], ["N", 0.3731, 0.1302, 0.8829], ["O", 0.7538, 0.3579, 0.7485], ["O", 0.8148, 0.8579, 0.1933], ["O", 0.636, 0.9427, 0.3279], ["Ta", 0.773, 0.7769, 0.6209], ["Ta", 0.6536, 0.8228, 0.9686], ["Ta", 0.513, 0.0617, 0.3105], ["Ti", 0.897, 0.0163, 0.4488], ["N", 0.0644, 0.4539, 0.1411], ["O", 0.1498, 0.4532, 0.5231], ["O", 0.7438, 0.1052, 0.1627], ["O", 0.894, 0.0531, 0.7907], ["N", 0.9505, 0.2011, 0.1363], ["O", 0.2083, 0.9325, 0.0995], ["Ta", 0.9282, 0.8902, 0.87], ["Ta", 0.8779, 0.0102, 0.145], ["N", 0.3997, 0.6991, 0.5485], ["O", 0.7851, 0.8265, 0.7898], ["Ta", 0.402, 0.36, 0.2458], ["O", 0.0303, 0.8916, 0.7365], ["Ti", 0.2485, 0.2558, 0.8614], ["O", 0.0047, 0.2106, 0.6305], ["O", 0.1012, 0.5609, 0.7458], ["O", 0.2985, 0.3931, 0.9456], ["O", 0.8966, 0.668, 0.6406], ["O", 0.8625, 0.491, 0.9278]]}, "structure_after_r2scan": {"lattice_angstrom": [[11.101, -0.068, 0.097], [-0.068, 11.729, -0.288], [0.097, -0.288, 10.927]], "sites_fractional": [["Ta", 0.2948, 0.9601, 0.7919], ["Ta", 0.0301, 0.5751, 0.5506], ["O", 0.4017, 0.3697, 0.4104], ["O", 0.5493, 0.3696, 0.2423], ["Ti", 0.7536, 0.0974, 0.8848], ["O", 0.3571, 0.4667, 0.1032], ["O", 0.42, 0.8866, 0.7095], ["Ti", 0.2638, 0.0355, 0.4737], ["O", 0.4333, 0.2563, 0.0426], ["O", 0.7541, 0.3822, 0.4414], ["Ta", 0.2851, 0.0478, 0.1476], ["N", 0.8826, 0.2451, 0.9332], ["O", 0.3015, 0.6027, 0.311], ["Ti", 0.5173, 0.0993, 0.9996], ["Ti", 0.061, 0.3815, 0.2695], ["Ta", 0.9119, 0.3733, 0.8193], ["O", 0.5341, 0.7694, 0.8925], ["O", 0.6169, 0.9849, 0.9257], ["O", 0.2787, 0.7843, 0.8359], ["N", 0.0189, 0.78, 0.9716], ["Ta", 0.5809, 0.3473, 0.4189], ["O", 0.7189, 0.625, 0.2201], ["O", 0.2154, 0.0175, 0.2934], ["O", 0.9467, 0.4407, 0.632], ["N", 0.4678, 0.0249, 0.1385], ["O", 0.2025, 0.1928, 0.4808], ["O", 0.3835, 0.1803, 0.2607], ["N", 0.6069, 0.7107, 0.6652], ["Ta", 0.8803, 0.3068, 0.5359], ["O", 0.6176, 0.1947, 0.3593], ["Ti", 0.4479, 0.461, 0.9282], ["Ti", 0.7606, 0.5573, 0.365], ["N", 0.2316, 0.0459, 0.6625], ["Ta", 0.245, 0.3445, 0.4825], ["Ti", 0.7343, 0.5487, 0.0461], ["O", 0.7735, 0.9126, 0.5573], ["O", 0.1337, 0.6861, 0.4823], ["O", 0.9781, 0.296, 0.404], ["N", 0.264, 0.3894, 0.6479], ["Ti", 0.8117, 0.2728, 0.0974], ["Ti", 0.6195, 0.2775, 0.721], ["O", 0.9997, 0.027, 0.0561], ["O", 0.9147, 0.5506, 0.403], ["O", 0.2072, 0.7396, 0.1592], ["Ta", 0.297, 0.7188, 0.4401], ["O", 0.7488, 0.7009, 0.9891], ["N", 0.208, 0.179, 0.0775], ["O", 0.0695, 0.419, 0.8483], ["O", 0.5469, 0.2988, 0.5778], ["O", 0.8066, 0.1572, 0.5237], ["Ta", 0.0647, 0.0959, 0.7166], ["O", 0.931, 0.9982, 0.3331], ["Ta", 0.2234, 0.5738, 0.1551], ["Ti", 0.5483, 0.6598, 0.5056], ["O", 0.2725, 0.8727, 0.4557], ["O", 0.4924, 0.7443, 0.3751], ["Ta", 0.6504, 0.7863, 0.2934], ["O", 0.5371, 0.3541, 0.8362], ["N", 0.3927, 0.5661, 0.8174], ["Ta", 0.1844, 0.7675, 0.9916], ["O", 0.5941, 0.5191, 0.4391], ["O", 0.5841, 0.5234, 0.009], ["O", 0.7757, 0.4174, 0.1405], ["O", 0.6687, 0.1896, 0.0027], ["O", 0.8071, 0.939, 0.9958], ["O", 0.1322, 0.1869, 0.8613], ["O", 0.0075, 0.016, 0.5705], ["Ta", 0.4366, 0.7194, 0.7515], ["Ti", 0.0406, 0.1814, 0.0238], ["Ta", 0.2231, 0.4854, 0.7825], ["O", 0.6667, 0.133, 0.759], ["O", 0.5635, 0.7904, 0.1392], ["N", 0.4219, 0.0576, 0.4594], ["O", 0.2216, 0.345, 0.2724], ["O", 0.2077, 0.6026, 0.9746], ["N", 0.7197, 0.7075, 0.4411], ["N", 0.379, 0.0838, 0.8899], ["O", 0.7679, 0.3406, 0.7047], ["O", 0.7858, 0.8532, 0.2006], ["O", 0.6232, 0.943, 0.3417], ["Ta", 0.7667, 0.7681, 0.6242], ["Ta", 0.6499, 0.8264, 0.9982], ["Ta", 0.5173, 0.0695, 0.321], ["Ti", 0.8701, 0.0196, 0.4897], ["N", 0.0734, 0.5111, 0.187], ["O", 0.1234, 0.4564, 0.4518], ["O", 0.7813, 0.1201, 0.1815], ["O", 0.9095, 0.0512, 0.8098], ["N", 0.9792, 0.271, 0.1518], ["O", 0.244, 0.9271, 0.0281], ["Ta", 0.9474, 0.8951, 0.8885], ["Ta", 0.8716, 0.9935, 0.1744], ["N", 0.3856, 0.669, 0.578], ["O", 0.8346, 0.8244, 0.7798], ["Ta", 0.391, 0.3303, 0.2024], ["O", 0.1021, 0.9493, 0.8156], ["Ti", 0.289, 0.2181, 0.9325], ["O", 0.9827, 0.2353, 0.6758], ["O", 0.1256, 0.5887, 0.6967], ["O", 0.2983, 0.3745, 0.8961], ["O", 0.8995, 0.6712, 0.6088], ["O", 0.8282, 0.4846, 0.9098]]}, "run_times": ["r²SCAN and HSE06 on the channel's crystal in our DFT code (4 atoms): 11 s on 16 vCPUs (Intel Xeon).", "melt, quench and vibrations of the glass with PET-MAD, 6 runs (102 atoms): 1,870 to 2,064 s each on 4 vCPUs (AMD EPYC).", "r²SCAN relaxation of the glass in our DFT code, 6 runs (102 atoms): 342 to 1,065 s each on 16 vCPUs (Intel Xeon).", "levels of the glass in our DFT code, once with HSE06 and twice with dielectric-dependent PBE0, 6 runs (102 atoms): 423 to 748 s each on 16 vCPUs (Intel Xeon).", "melt and quench of the insulator on the channel with PET-MAD, 10 runs (284 atoms): 1,243 to 2,596 s each on 16 vCPUs (AMD EPYC).", "r²SCAN relaxation of the stack in our DFT code, 10 runs (374 atoms): 586 to 868 s each on 16 vCPUs (Intel Xeon)."]}